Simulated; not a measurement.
{"formula": "MgFeAlO4", "space_group": "P4_122", "property": "Bader charges", "method": {"name": "r²SCAN+U (U = 2.5 eV on Fe), with Bader's analysis of the density", "program": "our DFT code", "known_error": "In our tests on over 100 crystals, our DFT code's and VASP's mean charges of an element differed by 0.01 e in the median, and by about 0.3 e at most, in perchlorates, where our DFT code's match a calculation with all the electrons."}, "notes": ["Sites are numbered by element in the order of the structure's list, and are given only where an element's atoms differ by 0.05 e or more.", "A Bader charge is not an oxidation state: in a salt it's usually smaller, and in an alloy it also counts how the atoms share the space.", "Our own script averages the atoms' charges, and gives any maximum of the density on a bond between two like atoms of a non-metal or metalloid to those atoms.", "The remaining notes are on the crystal's structure and ground state.", "In our tests on oxides, the gap in r²SCAN with a U missed measured ones by 0.5 eV on average, and was about as often too wide as too narrow.", "r²SCAN+U can choose the wrong magnetic order, or give one to a crystal that really has none."], "structure": {"cell": {"a": 5.864, "c": 8.246}, "sites": [["Mg", "4c", 0.2512, 0.2512, 0.375], ["Fe", "4a", 0, 0.2577, 0], ["Al", "4b", 0.5, 0.2581, 0], ["O", "8d", 0.0314, 0.2625, 0.7539], ["O", "8d", 0.2622, 0.4819, 0.9819]], "relaxed_in": "r²SCAN+U (U = 2.5 eV on Fe)", "starting_structure": "a calculated one from the Open Quantum Materials Database"}, "values": {"mean_charges_e": {"Mg": 1.75, "Fe": 1.92, "Al": 2.59, "O": -1.56}, "charges_of_unlike_sites_e": {"O1": -1.51, "O2": -1.62}, "mean_basin_volumes_Å3": {"Mg": 5.2, "Fe": 7.5, "Al": 3.2, "O": 13.7}}, "ground_state": {"method": "r²SCAN+U", "program": "our DFT code", "energy_above_hull_meV_per_atom": 26, "magnetic_order": "antiferromagnetic"}, "run_times": {"this_property": ["Our DFT code, r²SCAN+U single point with Bader charges (56 atoms, 96 k-points, spin-polarised): 94 s on 16 vCPUs (AMD EPYC)."]}}